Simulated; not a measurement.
{"formula": "Sr3WO6", "space_group": "R-3", "property": "point defect", "of": {"defect": "La on Sr's site"}, "method": {"name": "r²SCAN supercell at one k-point, searched from several starting structures in PBEsol, corrected for its size, and set against HSE06's band edges", "program": "VASP 6.6.1, with our DFT code for the band edges and the permittivity, and pydefect 0.10.1 for the correction"}, "notes": ["Charges from +1 to −1 were calculated, in a supercell of 60 atoms whose images lie 9.8 Å apart. There, at one mean-value k-point, away from Γ, VASP relaxed ten defect structures with PBEsol, and then, with r²SCAN, the best at each charge that the defect held. A relaxation stops, often at its first step in the second functional, once it is predicted to gain under 4 meV more in the first or 8 meV in the second, and that gain is counted. One that runs out of steps may have up to 50 meV left. The size correction (after Kumagai and Oba) uses a static permittivity of 11.9 to 13.5 by axis.", "Only the nearest neighbours are listed, so longer bonds may be left out. In such a compound of W, HSE06's gap may be too wide as well as too narrow, and the levels' depths err with it. The edges' error also passes into the formation energies of charged states, and of those with a shallow or localised carrier.", "The remaining notes are on the crystal's structure and ground state.", "In a wide-gap oxide of Ti, V, Nb, Ta, Mo or W, the gap in r²SCAN is typically 0 to 15% below the measured edge of absorption, by our tests."], "caution": "Some of these results are doubtful; see the notes after them.", "structure": {"cell": {"a": 9.828, "c": 11.479}, "sites": [["Sr", "18f", 0.0403, 0.2696, 0.2061], ["W", "3a", 0, 0, 0], ["W", "3b", 0, 0, 0.5], ["O", "18f", 0.0256, 0.1707, 0.9013], ["O", "18f", 0.0259, 0.1764, 0.4071]], "relaxed_in": "r²SCAN", "starting_structure": "a calculated one from the Alexandria database"}, "values": {"host_band_gap_eV": 4.73, "stable_charges": [1, 0], "further_charges_may_be_stable": true, "transition_levels": [{"charges": "+1/0", "above_valence_band_eV": 3.75, "below_conduction_band_eV": 0.98, "kind": "electron localised at the defect"}], "formation_energy_with_fermi_level_at_valence_band_top_eV": {"+1": -3.29, "0": 0.46}, "formation_energy_with_fermi_level_in_mid_gap_eV": -0.92, "growth_for_these_energies": {"favours_the_defect": "most", "chemical_potentials_from_elements_at_0_K_eV": {"La": -3.28, "Sr": -2.0}, "in_equilibrium_with": ["elemental W", "solid Sr₂WO₅ from our own calculations", "solid La₂O₃ from the Materials Project"]}, "unpaired_electrons": {"+1": 0, "0": 1}, "capture_of_a_carrier": {"charge_before": 0, "captures": "hole", "zero_phonon_line_eV": 3.75, "relaxation_energy_eV": 0.96, "mean_phonon_energy_meV": 77, "huang_rhys_factor": 12.4, "classical_barrier_to_nonradiative_capture_eV": 2.02, "emission_peak_if_radiative_eV": 2.79, "emission_width_at_300_K_eV": 0.68}}, "ground_state": {"method": "r²SCAN", "program": "our DFT code", "energy_above_hull_meV_per_atom": 22, "magnetic_order": "none"}, "notes_on_the_results": {"notes": ["Aligned by the mean electrostatic potential, HSE06's valence-band top lies 0.72 eV below r²SCAN's, and its conduction-band bottom 0.42 eV above r²SCAN's, whose gap is 3.59 eV with the supercell's settings. These values leave out spin–orbit coupling, which narrows the ground state's gap by 0.06 eV. Unless it is said below, a deep level stays put while those edges move, so its depth changes by that edge's shift.", "At the level (+1/0) the electron is localised on a single W (one with 6 O neighbours). Its energy is taken from the orbital that it fills, in the distorted cell with that orbital empty, since r²SCAN would spread it out, and moves with the conduction-band bottom from r²SCAN to HSE06. It isn't known whether the defect can turn negative, since no starting structure put a second electron into the first one's distortion.", "At a charge of +1, it has 6 O at 2.37 to 2.49 Å, where Sr had 6 O at 2.46 to 2.59 Å. At a charge of 0 the defect has the localised electron. 71% of its orbital is on one W, with 13% in all on two O nearby. The W's 6 bonds to O, of 1.91 to 1.98 Å, lengthen by between 0.00 and 0.09 Å.", "At a charge of 0 the defect can capture a hole from the valence-band top, which frees 3.75 eV. The atoms then move, by 1.6 amu^½ Å in mass-weighted distance, and give 0.96 eV to phonons, so the emission peaks at 2.79 eV. Of that relaxation, 0.38 eV is the correction for the cell's size, mostly for the ions' polarisation beyond it. The motion and its forces are only those within the cell. By the forces that set off that motion, the phonons' mean energy is 77 meV, and so the Huang–Rhys factor is 12. That makes the band 0.64 eV wide at half its height in the cold, and 0.68 eV at 300 K. The two states' parabolas cross 2.0 eV up, which is the classical barrier to capture without light. Any error in HSE06's gap passes into these energies. Stiff modes rule the phonons' mean energy, so the Huang–Rhys factor is a lower bound. The hole is taken from its band's edge, though by this method it first traps itself in this crystal, by 0.86 eV, which would lower the zero-phonon line by as much. In our tests in GaN, this method's emission peaks were 0.15 to 0.9 eV too low.", "Where La has a partly filled d or f shell, its levels are less sure, since r²SCAN misplaces such a shell. At a charge of −1 the extra electrons spread widely from each of the search's usual starting structures that settled in PBEsol, whose conduction band lies too low. So four distorted starting structures were relaxed again at a k-point where that band lies 0.14 eV higher. None gave a settled structure with those electrons localised in the gap. A DX centre isn't ruled out.", "By this method an electron also traps itself in the perfect crystal, by 0.57 eV, so no more than the rest of its depth binds it to the defect.", "O₂ is taken as no richer than at 1000 K and 1 bar, and all else is at 0 K. With the Fermi level less than 3.29 eV above the valence-band top its energy is below zero, so it would form until it had pushed the Fermi level back.", "The remaining notes are on the crystal's structure and ground state.", "The crystal lies 22 meV per atom above another structure of this formula, one from the Materials Project in space group P1."], "on_the_method": {"known_error": "Twenty donors' levels were 0.15 eV from measured ones on average, but the seven deeper than 0.1 eV were 0.4 off and the worst 1.4; formation energies were 0.5 eV off for Schottky and Frenkel pairs, nearly all in halides, and a like calculation of neutral oxygen vacancies was 0.8 eV off."}}, "run_times": {"this_property": ["Our DFT code, r²SCAN single point (20 atoms, 32 k-points): 9 s on 4 vCPUs (Intel Xeon).", "Our DFT code, HSE06 single point with band energies (20 atoms, 3×3×3 k-mesh, bands at 1 k-point): 35 s on 16 vCPUs (AMD EPYC).", "Our DFT code, r²SCAN single point with band energies (20 atoms, 54 k-points, bands at 4 k-points): 16 s on 4 vCPUs (Intel Xeon).", "Our DFT code, r²SCAN DFPT Γ-point phonons, permittivity and Born charges with their ground state (20 atoms, 32 k-points, further k-points of its own for the field's response): 34 s on 16 vCPUs (AMD EPYC).", "pydefect, finite-size charge corrections, 17 runs: 2 to 3 s each on 4 vCPUs (Intel Xeon), summing to 38 s.", "Its runs, timed or not, include those on the perfect crystal, and any on an element, but not those behind its hull of competing phases."]}}